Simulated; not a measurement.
{"property": "adsorption energy", "adsorbate": "WOCl4", "adsorbate_name": "tetrachlorooxotungsten", "adsorbate_formula": "Cl4OW", "surface": "bare W(110)", "series": ["Adsorption of compounds of W on bare W(110), changing the ligands", "Adsorption of WOCl4 on the close-packed faces of bare metals, changing the metal", "Adsorption of WOCl4 on the metals, nitrides and oxides that meet in selective deposition, changing the surface"], "definition": "The energy of the slab with one adsorbate, less those of the relaxed clean slab and the free adsorbate, so that a negative one means binding. It has no zero-point, thermal or spin–orbit term.", "method": "Plane-wave PAW DFT, with a dipole correction and Gaussian smearing of 0.2 eV, extrapolated to none. r²SCAN+rVV10 relaxed the slabs at a cutoff of 570 eV with a Γ-centred 3×3 mesh. rev-vdW-DF2 and vdW-DF2 each relaxed the lowest structure and its references again, with no search of its own (so a looser form may be lower in it) and with the slab scaled to its own lattice, at 510 eV (570 for vdW-DF2). The free adsorbate is in a box, at Γ with 0.01 eV of smearing. The DFT code's cutoffs are the middle of a smooth edge, and its single points have its search for lower electronic states. The slab's runs have no spin, and that with the adsorbate was tested for a magnetic state.", "slab": "The slab was cut from the bulk crystal, with 4 atomic layers. The lowest 2 are held at the bulk's places. Its cell has 64 W, and one adsorbate on one side, which is 0.88 per nm².", "search": "The learned potential PET-MAD with D3 and another learned potential proposed poses from 208 starts and 48 further moves. DFT took a few steps in 16 trials, and went on to relax 4. The search was for the whole molecule, and didn't look for its reactions, whose products may lie much lower. Starts were put in contact, so a barrier may lie between the gas and a structure here.", "known_errors": "Against 16 measured energies of NH₃ and small organic molecules on Cu, Ag, Au and Pt, r²SCAN+rVV10 failed our check. It missed them by 0.22 eV on average (31% of their mean), always binding too strongly, and changes between like cases by 0.22 eV (42%). The other methods' errors in the energies were 11% in rev-vdW-DF2, 34% in vdW-DF2 and 55% in RPBE (4 cases). None of those adsorbates had Cl or W. Against the RPA on its own structures, on Cu, Ru, Mo and TiN, r²SCAN+rVV10 bound molecules more strongly by 0.42 eV on average (44%, in 38 cases), and atoms and radicals by 0.45 eV (12%, in 17). rev-vdW-DF2 did so by 21% and 13%. In 70 random cases, two searches that were at least as thorough as this one differed by over 0.05 eV in five (by up to 1.2 eV, or about 50%), and in a sixth only one of them found a minimum with the molecule whole. So a lower structure is missed in a few per cent or more. In 25 cases, 1.3 to 2 times the area moved the energy by 0.02 eV on average (1%), and 0.19 at most. On ten metallic faces two more held layers moved CO's and O's energies by 0.06 eV on average (2%), and by 0.13 at most.", "doubts": ["Some of these results are doubtful; see the notes after them."], "adsorption_energy_eV": {"r²SCAN+rVV10": -5.27, "rev-vdW-DF2": -4.74, "vdW-DF2": null}, "why_null": {"vdW-DF2": "It didn't keep this form in that functional. It is split into Cl4W (bonded to the surface's W) and O (bonded to the surface's W). Within the adsorbate 1 W–O bond opened."}, "agreement": "The 2 functionals agree on the sign. They span 0.53 eV, or 10% of r²SCAN+rVV10's value.", "lower_product_from_another_start": {"about": "So in r²SCAN+rVV10 the whole adsorbate is at best metastable. The barrier to this wasn't calculated and may be high, and other products may lie lower.", "binding": "It is split into ClOW (bonded to the surface's W) and 3 × Cl (bonded to the surface's W). Within the adsorbate 3 W–Cl bonds opened.", "energy_from_the_same_zero_eV": {"r²SCAN+rVV10": -7.85, "rev-vdW-DF2": -7.22, "vdW-DF2": -5.59}}, "in_r²SCAN+rVV10": {"geometry": {"about": "A bond here is a distance within 0.4 Å of the sum of two covalent radii, or 0.3 Å with H.", "binding": "Its W is bonded to 4 W of the surface; its O is bonded to 3 W of the surface; 3 of its Cl are each bonded to 1 W of the surface.", "bonds_to_the_surface": {"adsorbate W (which had bonds to 4 Cl and 1 O) to surface W": {"ang": [2.63, 2.84, 2.84, 3.2], "bond_index_ICOBI": [0.68, 0.39, 0.44, 0.23]}, "adsorbate O (which had bonds to 1 W) to surface W": {"ang": [2.06, 2.06, 2.3], "bond_index_ICOBI": [0.43, 0.47, 0.27]}, "adsorbate Cl (which had bonds to 1 W) to surface W": {"ang": [2.44, 2.5, 2.5], "bond_index_ICOBI": [0.46, 0.37, 0.38]}}, "height_of_its_lowest_O_over_the_outermost_W_ang": 1.33, "its_most_changed_bonds_free_and_adsorbed_ang": {"W–O": [[1.672, 2.087]], "W–Cl": [[2.286, 2.514], [2.286, 2.48], [2.286, 2.411], [2.286, 2.321]]}, "largest_move_in_the_slab_but_for_H_ang": {"W": 0.16}, "shortest_distance_to_its_periodic_images_ang": 7.15}, "parts_of_the_energy_eV": {"straining_the_slab": 0.53, "straining_the_adsorbate": 5.35, "joining_the_two_in_those_shapes": -11.15}, "rVV10's_term_within_the_whole_eV": -0.87, "bader_charges_e": {"net_on_the_adsorbate's_atoms": -1.97, "at_its_closest_bonds_before_and_after": {"adsorbate Cl (which had bonds to 1 W)": [-0.47, -0.56], "adsorbate W (which had bonds to 4 Cl and 1 O)": [2.61, 1.42], "adsorbate O (which had bonds to 1 W)": [-0.73, -1.18], "surface W": [-0.06, 0.28]}}, "dipole_of_the_free_adsorbate_debye": 0.61, "work_function_clean_and_covered_eV": [4.99, 5.28], "d_band_centre_of_the_clean_site_from_the_fermi_level_eV": {"W": 0.0}, "vibrations": {"about": "Harmonic and unscaled. The slab is fixed but for atoms bonded to the adsorbate (unless 6.5 or more times as heavy as their partner), so some modes are partly the slab's. The zero-point change is with all of it fixed. The adsorbed list has only modes with over 12% of their kinetic energy on the adsorbate. Modes against the surface are rough, and those under 100 cm⁻¹ aren't listed.", "free_per_cm": [1059, 404, 388, 385, 325, 263, 263, 227, 160, 157, 157], "adsorbed_per_cm": [540, 473, 348, 311, 292, 283, 244, 229, 205, 193, 176, 175, 161, 151, 149, 148, 145, 141, 127, 125, 121, 119, 109, 104], "change_of_zero_point_energy_on_adsorption_eV": 0.0}, "structure": {"about": "In Å, from the slab's nearest atom, with z along the outward normal.", "cell_ang": [[10.951, 0.0, 0.0], [-3.65, 10.325, 0.0], [0.0, 0.0, 28.0]], "adsorbate": ["W 0.51 1.33 2.22", "O -1.32 0.77 1.38", "Cl 2.57 0.02 2.63", "Cl -1.14 3.19 2.63", "Cl -0.20 0.31 4.18", "Cl 2.06 3.14 2.57"], "nearest_atoms_of_the_slab": ["W 0.00 0.00 0.00", "W -2.79 0.11 0.09", "W -0.93 2.70 0.19", "W 2.67 0.12 0.19", "W 1.82 2.73 0.12", "W -3.74 2.73 0.02", "W -1.87 5.25 0.03", "W 0.87 5.31 0.01", "W 4.54 2.70 0.03", "W -1.87 1.37 -2.12", "W -1.87 -2.50 0.00", "W 3.62 5.30 -0.01", "W 3.60 -2.47 0.02", "W 5.45 0.12 0.03"]}}, "as_the_other_functionals_relaxed_it": {"rev-vdW-DF2": {"lattice_longer_by_percent": 0.3, "bond_from_its_W_to_W_ang": 2.64}}, "orbital_levels_from_the_vacuum_eV": {"about": "An empty level within 1.2 eV of the vacuum is left out.", "r²SCAN+rVV10": {"free_adsorbate": {"highest_filled": -7.93, "lowest_empty": -5.57}}}, "notes_on_the_results": {"doubts": ["It counts as whole, but has 1 W–O bond stretched by over 18%, and so has gone part of the way to a reaction."]}, "runs_below": "They are those on the slab with its adsorbate, and any that ran out of memory. The references' had like inputs, and are left out with their warnings. The first steps were stopped after six on purpose, which the DFT code can call a failure.", "run_times": ["relaxations with a learned potential, and not DFT (70 atoms): 35 s on one shared H100.", "search for poses with the learned potential PET-MAD-S 1.6.0 and D3 (70 atoms): 555 s on 16 vCPUs (Intel Xeon).", "r²SCAN+rVV10 first steps from several poses in the DFT code, 5 runs (70 atoms): 537 to 1,489 s each on 8 vCPUs (AMD EPYC).", "r²SCAN+rVV10 relaxation, 2 runs (70 atoms): 514 to 1,267 s each on 8 vCPUs (AMD EPYC).", "r²SCAN+rVV10 forces at displaced structures, for vibrations, in the DFT code (70 atoms): 11,434 s on 8 vCPUs (Intel Xeon).", "r²SCAN+rVV10 single point (70 atoms): 1,090 s on 16 vCPUs (Intel Xeon).", "r²SCAN+rVV10 single point (70 atoms): 521 s on 8 vCPUs (Intel Xeon).", "run in the DFT code that needed more memory: 329 s on 8 vCPUs (AMD EPYC).", "rev-vdW-DF2 relaxation, 2 runs (70 atoms): 406 to 512 s each on 8 vCPUs (Intel Xeon).", "rev-vdW-DF2 single point, 2 runs (70 atoms): 168 to 302 s each on 8 vCPUs (Intel Xeon).", "vdW-DF2 relaxation, 2 runs (70 atoms): 646 to 1,021 s each on 8 vCPUs (Intel Xeon).", "vdW-DF2 single point, 2 runs (70 atoms): 65 to 126 s each on 16 vCPUs (AMD EPYC, Intel Xeon)."]}